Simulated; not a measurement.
{"subject": "a clean grain boundary", "material": "W (bcc)", "boundary": "Σ3 (55-4)/(-1-18)[1-10] asymmetric tilt boundary", "method": "Plane-wave PAW DFT in our DFT code, at 0 K, without vibrations or spin–orbit coupling. The cell is a periodic bicrystal of 71 atoms, with two equivalent boundaries about 14 Å apart. r²SCAN relaxed its atoms (to 0.01 eV/Å, from a shaken start in place of the program's test for saddles) and its third vector, with the other two held at r²SCAN's bulk lattice. The boundary's energy is the bicrystal's excess over the perfect crystal, on the same k-points in the plane. The work of separation is the energy to part one boundary into two faces in the same repeat, so it has no plastic work and no larger reconstruction. The faces are as the cut leaves them, and may keep part of the boundary. r²SCAN relaxed the faces on a coarser mesh, and their energy is on the bicrystal's. The values in PBEsol and RPBE are single points on r²SCAN's structures, scaled evenly to each method's own bulk volume. The bicrystal's mesh has 80 k-points, a Gaussian smearing of 0.15 eV is extrapolated to none, and the smooth cutoff's middle is 450 eV in r²SCAN, 450 eV in PBEsol and 450 eV in RPBE. The search for lower electronic states was on for these energies.", "search": "Potentials only proposed the structures. 1,788 trials, many with annealing, varied the grains' slide and the boundary's number of atoms, in repeats of up to 2 coincidence cells. Most ran on the learned potential NEP89, and the learned potential PET-MAD ranked the best. The first two searches, which were independent, ended on the same energy. No other form came close on the potential, and r²SCAN relaxed this one. The cut is the weakest that the potential found among 48 flat and wavy ones, with the two weakest compared in r²SCAN.", "lab_check": "This sort missed its lab check, of clean boundaries in metals. The median of three of our higher-energy boundaries stood for a polycrystal. The energies were measured hot, and ours are at 0 K. Works of separation are unchecked.", "our_tests": "These are of samples from all our crystals. Of 62 boundaries searched again, about three times as long and from other seeds, 4 fell by 3 to 5% in energy and no other by over 1%. In 30, grains 1.7 times as thick changed the energy by 1.3% on average (at most 6.5%), and the excess volume by 0.03 Å (10% of its mean). Relaxing 13 again, with no symmetry and the program's own tolerances and test for saddles, left 12 within 0.5%, while one grain of the other transformed. On six, VASP's r²SCAN was within 3% of our DFT code's in the work of separation, and in the energy within 4%, or 0.003 J/m² for a twin of 0.02.", "geometry": {"disorientation_deg": 60.0, "lower_grain's_directions": {"x": "[1-10]", "y": "[-2-2-5]"}, "r²SCAN_lattice_constants_A": [3.169, 3.169, 3.169], "in_series": ["the misorientation of the (111) twin, on other planes through [1-10], at 64.8° (the plane's inclination to (111))"]}, "boundary_energy_J_m2": {"r²SCAN": 1.548, "PBEsol": 1.45, "RPBE": 1.353}, "work_of_separation_J_m2": {"r²SCAN": 6.54, "PBEsol": 6.72, "RPBE": 5.73}, "agreement": "The methods agree on the sign of the boundary's energy, and span 13% of r²SCAN's value. The methods agree on the sign of the work of separation, and span 15% of r²SCAN's value.", "r²SCAN_plain_faces": {"about": "r²SCAN relaxed the perfect crystal's slab, 14 Å thick or more and in its smallest repeat, at the flat cut on this plane that the potential found weakest. Where the grains' planes differ, it's the mean of their two slabs. The work to those faces is the work of that cleaving less the boundary's energy.", "work_of_cleaving_the_perfect_crystal_J_m2": 8.12, "work_of_separation_to_those_faces_J_m2": 6.57}, "r²SCAN_form": {"about": "A bond joins atoms within 3.83 Å. An atom is disturbed if its nearest shells, of twelve or more atoms, lie, as a root mean square, over a tenth of the shortest bond from their places in either grain. A hole's radius is the distance from its middle to the nearest nucleus. Counts are for one boundary.", "excess_volume_A3_per_A2": 0.16, "repeat_in_coincidence_cells": 1, "repeat's_area_A2": 40.8, "the_boundary's_plane_is": "no mirror or glide plane", "disturbed_atoms_per_nm2": 27.0, "net_bonds_missing_per_nm2": 9.8, "bonds_cut_in_separation_per_nm2": 56.4, "shortest_distances_A": {"bicrystal": {"W–W": 2.55}, "bulk": {"W–W": 2.74}}, "roomiest_hole's_radius_A": {"bicrystal": 2.15, "bulk": 1.77}}, "r²SCAN_sites": {"about": "The 12 most disturbed of the boundary's unlike sites, and then the bulk's.", "columns": ["element", "height_over_the_boundary_A", "in_each_repeat", "bonds", "shortest_bond_A", "mean_bond_A", "voronoi_volume_A3", "bader_charge_e"], "rows": [["W", -0.63, 1, 12, 2.55, 2.85, 15.7, -0.13], ["W", 0.53, 1, 14, 2.55, 2.94, 15.7, 0.02], ["W", -0.06, 1, 14, 2.71, 2.95, 16.5, 0.04], ["W", -1.72, 1, 12, 2.56, 2.86, 16.0, -0.14], ["W", -1.29, 1, 14, 2.74, 2.94, 16.3, 0.01], ["W", 1.67, 1, 13, 2.62, 2.89, 15.8, -0.06], ["W", 1.12, 1, 14, 2.75, 3.01, 18.0, 0.11], ["W", -0.91, 1, 13, 2.71, 2.97, 17.5, 0.02], ["W", 0.85, 1, 13, 2.68, 2.95, 17.3, 0.03], ["W", -2.45, 1, 14, 2.75, 2.96, 16.9, 0.08], ["W", 2.69, 1, 13, 2.66, 2.91, 16.2, -0.04], ["W", -2.09, 1, 14, 2.72, 2.95, 16.0, -0.04], ["W", "bulk", null, 14, 2.74, 2.93, 15.9, 0.0]]}, "r²SCAN_structure": {"about": "The relaxed bicrystal, in Cartesian Å. One boundary lies at z = 14.00, and the other at about -1.", "cell": [[4.482, 0.0, 0.0], [-2.241, 9.102, 0.0], [0.0, 1.469, 28.006]], "atoms": ["W -1.12 5.18 0.25", "W 1.12 1.40 0.61", "W 1.12 6.62 0.98", "W 3.36 2.75 1.40", "W -1.12 8.00 1.81", "W 1.12 4.14 2.16", "W 3.36 0.28 2.56", "W -1.12 5.52 2.96", "W 1.12 1.66 3.34", "W 1.12 6.89 3.73", "W 3.36 3.03 4.12", "W -1.12 8.28 4.51", "W 1.12 4.41 4.89", "W 3.36 0.55 5.29", "W -1.12 5.79 5.68", "W 1.12 1.93 6.07", "W 1.12 7.17 6.46", "W 3.36 3.31 6.85", "W -1.12 8.55 7.24", "W 1.12 4.69 7.64", "W 3.36 0.83 8.02", "W -1.12 6.07 8.41", "W 1.12 2.21 8.80", "W 1.12 7.44 9.19", "W 3.36 3.59 9.57", "W -1.12 8.83 9.97", "W 1.12 4.96 10.36", "W 3.36 1.10 10.72", "W -1.12 6.35 11.13", "W 1.12 2.48 11.55", "W 1.12 7.71 11.92", "W 3.36 3.92 12.28", "W -1.12 9.06 12.71", "W 1.12 5.23 13.09", "W 3.36 1.61 13.37", "W -1.12 6.51 13.94", "W 1.12 8.44 14.53", "W 1.12 1.69 14.85", "W 3.36 3.95 15.12", "W 1.12 6.09 15.67", "W -1.12 8.33 16.01", "W 3.36 1.43 16.37", "W 1.12 3.63 16.70", "W -1.12 5.82 17.14", "W 1.12 8.04 17.58", "W 1.12 1.15 17.94", "W 3.36 3.35 18.31", "W 1.12 5.55 18.71", "W -1.12 7.76 19.11", "W 1.12 9.98 19.49", "W 1.12 3.08 19.85", "W 3.36 5.29 20.27", "W 1.12 7.49 20.68", "W -1.12 9.70 21.04", "W 3.36 2.81 21.43", "W 1.12 5.02 21.82", "W -1.12 7.22 22.23", "W 1.12 9.42 22.60", "W 1.12 2.53 22.96", "W 3.36 4.75 23.39", "W 1.12 6.94 23.84", "W -1.12 9.14 24.16", "W 3.36 2.24 24.52", "W 1.12 4.48 24.86", "W -1.12 6.62 25.41", "W 1.12 8.88 25.68", "W 1.12 2.13 26.00", "W 3.36 4.07 26.59", "W -1.12 8.96 27.16", "W 1.12 5.34 27.44", "W 3.36 1.51 27.82"]}, "run_times": ["search for the boundary's low forms, on the learned potential NEP89 (in LAMMPS) and the learned potential PET-MAD, 2 runs: 251 to 315 s each on 16 vCPUs (AMD EPYC).", "r²SCAN relaxation of the bulk, in our DFT code (1 atoms): 18 s on 16 vCPUs (AMD EPYC).", "r²SCAN relaxation of one form of the boundary, with single points of it and of the perfect crystal, in our DFT code (71 atoms): 334 s on 16 vCPUs (AMD EPYC).", "r²SCAN single points of the bicrystal and the perfect crystal, in our DFT code (71 atoms): 1,210 s on 16 vCPUs (AMD EPYC).", "search for the weakest cut, on the learned potential PET-MAD (71 atoms): 34 s on 16 vCPUs (AMD EPYC).", "r²SCAN relaxation and single point of the cleaved cell, in our DFT code, 4 runs (36 to 71 atoms): 518 to 1,361 s each on 16 vCPUs (AMD EPYC, Intel Xeon).", "PBEsol relaxation of the bulk, in our DFT code (1 atoms): 13 s on 16 vCPUs (AMD EPYC).", "PBEsol single points of the bicrystal and the perfect crystal, in our DFT code (71 atoms): 813 s on 16 vCPUs (Intel Xeon).", "PBEsol single point of the cleaved cell, in our DFT code (71 atoms): 578 s on 16 vCPUs (Intel Xeon).", "RPBE relaxation of the bulk, in our DFT code (1 atoms): 14 s on 16 vCPUs (AMD EPYC).", "RPBE single points of the bicrystal and the perfect crystal, in our DFT code (71 atoms): 1,203 s on 16 vCPUs (Intel Xeon).", "RPBE single point of the cleaved cell, in our DFT code (71 atoms): 2,277 s on 16 vCPUs (Intel Xeon).", "search for the perfect crystal's weakest flat cut, on the learned potential PET-MAD (36 atoms): 24 s on 8 vCPUs (AMD EPYC)."]}